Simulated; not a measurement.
{"formula": "RbMnH2Cl8", "space_group": "P-1", "property": "effective masses", "method": {"name": "r²SCAN+U+rVV10 without spin–orbit coupling or phonons, as the bare bands' conductivity masses, averaged over each edge's carriers at 300 K", "program": "The DFT code and BoltzTraP2 26.3.1", "known_error": "We have no test on magnets, whose masses depend strongly on the functional and the U."}, "notes": ["A carrier's mass is the harmonic mean over directions.", "The distance to the next band is the least at one k-point, among the states within 0.1 eV of the edge.", "The moments are held in their order, which a real crystal may have lost at 300 K. Another order, even of nearly the same energy, can halve or double a heavy mass.", "Values are capped at 50 mₑ. A heavier mass is only rough, and the interpolation's noise can make it far too light.", "These masses can depend strongly on the U, and with the same U two codes differed by a quarter in one of our tests. Real carriers in such a crystal may hop as small polarons, which are left out.", "The remaining notes are on the crystal's structure and ground state.", "In our tests on five chlorides and bromides, the gap in r²SCAN with a U was up to 1.5 eV too narrow.", "r²SCAN+U+rVV10 can choose the wrong magnetic order, or give one to a crystal that really has none."], "caution": "Some of these results are doubtful; see the notes after them.", "structure": {"cell": {"a": 5.952, "b": 6.437, "c": 7.779, "alpha": 74.76, "beta": 85.81, "gamma": 84.84}, "sites": [["Rb", "1a", 0, 0, 0], ["Mn", "1g", 0, 0.5, 0.5], ["H", "2i", 0.3125, 0.3354, 0.1604], ["Cl", "2i", -0.0145, 0.4793, 0.211], ["Cl", "2i", 0.1662, 0.1624, 0.5749], ["Cl", "2i", 0.3401, 0.6537, 0.4316], ["Cl", "2i", 0.4634, 0.1978, 0.1115]], "relaxed_in": "r²SCAN+U+rVV10 (U = 1.7 eV on Mn)", "starting_structure": "a calculated one from the Alexandria database"}, "values": {"electron_mass_mₑ": 1.7, "electron_masses_by_direction_mₑ": {"at 3° from a": 0.59, "at 8° from b": 8.2, "normal to the ab plane": "over 50"}, "electron_density_of_states_mass_mₑ": 4.7, "effective_density_of_conduction_states_at_300_K_per_cm3": 2.5e+20, "distance_to_the_next_conduction_band_of_its_spin_eV": 0.62, "hole_mass_mₑ": 1.3, "hole_masses_by_direction_mₑ": {"at 13° from a": 0.53, "at 18° from b": 2.2, "normal to the ab plane": "over 50"}, "hole_density_of_states_mass_mₑ": 3.1, "effective_density_of_valence_states_at_300_K_per_cm3": 1.4e+20, "distance_to_the_next_valence_band_of_its_spin_eV": 0.06}, "ground_state": {"method": "r²SCAN+U+rVV10", "program": "dft", "energy_above_hull_meV_per_atom": 90, "magnetic_order": "antiferromagnetic"}, "notes_on_the_results": {"notes": ["Electrons: 0.59 mₑ at 3° from a, 8.25 at 8° from b and 1200 normal to the ab plane, with a harmonic mean of 1.66. Their density-of-states mass, with all bands and valleys, is 4.65 mₑ. At the edge's own wavevector, the next band of its spin lies 0.79 eV higher. Among the states within 0.1 eV of the edge, that vertical distance falls to about 0.62 eV.", "Holes: 0.53 mₑ at 13° from a, 2.20 at 18° from b and 520 normal to the ab plane, with a harmonic mean of 1.29. Their density-of-states mass, with all bands and valleys, is 3.14 mₑ. At the edge's own wavevector, the next band of its spin lies 0.22 eV lower. Among the states within 0.1 eV of the edge, that vertical distance falls to about 0.06 eV.", "The gap of these bands, 0.49 eV, is well under HSE06's, 1.26, but HSE06 can overstate the gaps of such compounds, so either may be the nearer.", "The real crystal may be a metal, without these band edges.", "The magnetic cell is twice as large as the crystal's primitive cell. That folds the bands, so the next band can be the same one, brought from another wavevector.", "The remaining notes are on the crystal's structure and ground state.", "The crystal's relaxation moved far from the starting structure.", "The crystal's strongest bonds, judged by their lengths, formed layers before its relaxation, and now form a three-dimensional network."]}, "run_times": {"this_property": ["r²SCAN+U+rVV10 single point with band energies, 6 runs (24 atoms, 84 k-points, spin-polarised): from 41 s (bands at 2 k-points) to 2.6 min (bands at 320 k-points) on 16 vCPUs (Intel Xeon), summing to 9.1 min.", "BoltzTraP2, band interpolation and Boltzmann transport (24 atoms, 12 bands, 542 irreducible k-points): 10 s on 4 vCPUs (AMD EPYC).", "Together these used 2.4 vCPU-hours."]}}